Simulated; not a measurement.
{"formula": "CsCaH3", "space_group": "Pm-3m", "property": "orbital make-up of the electronic states", "method": {"name": "r²SCAN, with Löwdin's projections of the states", "program": "our DFT code", "known_error": "In our tests on 61 crystals, our DFT code and VASP agreed within 0.05 eV on a centre and 1 point on a share nine times in ten, but another choice of orbitals often changes a share by 10 to 60% of itself, and typically moves a centre by 0.1 eV, or by 0.3 for an early metal's d and 0.7 for a metal's p."}, "notes": ["Our DFT code projects the states on free atoms' orbitals, made orthogonal by Löwdin's method, and our own script averages over energy, so counts and shares are approximate.", "A shell's centre is the mean energy of the middle 80% of its filled states, over all its element's atoms, and its marks are the means around their 10% and 90% points. Its count includes its share of the bonds, so a formally empty shell has one too.", "Energies are from the valence-band top, and states are counted down to −12 eV, or −17 for Cs 5p. A shell may have gaps between its marks, so its centre is a mean and needn't be a level. Weight in a distant band can pull a mark far out, and the centre too.", "The shares of the highest filled and the lowest empty state are means over any states that are degenerate with them. Those within 0.3 eV can differ, since a flatter band nearby can outweigh that state.", "The rest of the states lies in shells that aren't named, such as most elements' outer s, or in no orbital, as between the atoms. Most metals' empty p shells aren't projected on, so their neighbours' counts and shares take in part of that weight.", "The empty d shell of Ca is projected on for the shares, and not for the counts.", "The empty d shell of Cs isn't projected on, so the other atoms' shares take in part of that weight.", "The d shell of Ca is wide enough to take in part of the neighbours' states, so its weight in the filled states can be too high.", "These states are calculated without spin–orbit coupling, which would split Cs 5p.", "The remaining notes are on the crystal's structure and ground state.", "The gap in r²SCAN is typically 20 to 30% too narrow, by our tests."], "caution": "The crystal's structure or ground state is in some doubt; see the notes after the results.", "values": {"filled_shells": {"Cs 5p": {"electrons_per_atom": 6.0, "centre_eV": -7.2, "lower_mark_eV": -7.4, "upper_mark_eV": -6.9}, "H 1s": {"electrons_per_atom": 1.6, "centre_eV": -0.59, "lower_mark_eV": -1.5, "upper_mark_eV": -0.2}}, "shares_within_0.3_eV_of_the_valence_band_top_percent": {"H 1s": 85, "Ca 3d": 7, "the rest": 8}, "shares_within_0.3_eV_of_the_conduction_band_bottom_percent": {"Ca 3d": 68, "H 1s": 1, "the rest": 30}, "shares_of_the_highest_filled_state_percent": {"H 1s": 94, "the rest": 6}, "shares_of_the_lowest_empty_state_percent": {"Ca 3d": 68, "the rest": 32}}, "structure": {"cell": {"a": 4.603}, "sites": [["Cs", "1a", 0, 0, 0], ["Ca", "1b", 0.5, 0.5, 0.5], ["H", "3c", 0, 0.5, 0.5]], "relaxed_in": "r²SCAN", "starting_structure": "a calculated one from the Materials Project"}, "ground_state": {"method": "r²SCAN", "program": "our DFT code", "energy_above_hull_meV_per_atom": 6, "magnetic_order": "none"}, "repeats": [{"of": "the analysis of the shells", "report": ["Our own script projected VASP's r²SCAN states of our DFT code's structure on free atoms' orbitals, made orthogonal by Löwdin's method, so counts and shares are approximate.", "Filled states per atom, of the shells that this analysis covers, with their centre, and in brackets their mean energies around the 10% and the 90% mark: Cs 5p, 6.0 electrons at −7.19 eV (−7.42 to −6.86); H 1s, 1.6 electrons at −0.59 eV (−1.45 to −0.24).", "Energies are from the valence-band top, and states are counted down to −12 eV, or −17 for Cs 5p. A shell may have gaps between its marks, and a little weight in a distant band can pull either one far out.", "The highest energy at which Cs 5p holds most of the states is −6.90 eV, and the next band begins 4.25 eV above that."]}, {"of": "the analysis of the band edges", "report": ["Our own script projected VASP's r²SCAN states of our DFT code's structure on free atoms' orbitals, made orthogonal by Löwdin's method, so counts and shares are approximate.", "States within 0.3 eV of the valence-band top: 85% H 1s, 7% Ca 3d and 8% in other orbitals. The highest filled state itself is 94% H 1s and 6% in other orbitals. The d shell of Ca is wide enough to take in part of its neighbours' states, so its share can be too high.", "States within 0.3 eV of the conduction-band bottom: 68% Ca 3d, 2% H 1s and 31% in other orbitals. The lowest empty state itself is 67% Ca 3d and 33% in other orbitals.", "The analysis covers only Ca 3d and H 1s, so any other shell, such as the s of Cs and Ca, counts among the other orbitals, however large its part."]}], "notes_on_the_results": {"notes": ["The highest energy at which Cs 5p holds most of the states is −6.90 eV, and the next band begins 4.25 eV above that.", "The remaining notes are on the crystal's structure and ground state.", "Learned potentials relaxed some other structures of this formula and put them higher, and DFT didn't calculate them, so one may still be lower."]}, "run_times": {"this_property": ["Our DFT code, r²SCAN single point with density of states, 2 runs (5 atoms, 6×6×6 k-mesh, 12×12×12 k-mesh for the density of states): 4 to 5 s each on 4 vCPUs (AMD EPYC).", "Of these, the runs added for the analysis of the shells (methods run: r²SCAN) used 16 vCPU-seconds.", "Of these, the runs added for the analysis of the band edges (methods run: r²SCAN) used 20 vCPU-seconds.", "A calculation may also rest on runs that weren't added for it."]}}